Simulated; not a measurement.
{"material": "amorphous SiO₂/largely crystalline HfO₂ with an oxide layer of 75% Tc and 25% Zr", "family": "dipole layers between amorphous silica and largely crystalline hafnia", "design": {"dopant": "Tc", "codopant": "Zr", "share": 25}, "added_cations_1e14_per_cm2": {"Tc": 5.44, "Zr": 1.81}, "method": "Learned potentials made this structure. NEP89 quenched the two films, and PET-MAD relaxed them, and then, with every mass set to 25 u, melted the middle of the stack at 5000 K, held it at 3200 K for 4.5 ps, cooled it to 1400 K in 9 ps and then to 100 K, and relaxed it. r²SCAN at 500 eV (PAW, Γ point, dipole correction) then relaxed it for up to 12 steps, towards 0.12 eV/Å. Atoms tagged 0 stayed where the potentials put them, and those tagged 2 moved as one body. The undoped stacks' and crystalline oxides' values were calculated beforehand in the DFT code, with the same PAW files. A threshold shift is the vacuum step of a blank, which is the same stack with a layer of HfO₂, less this stack's. In trials with Tc alone, no chain of bonds joined the silica to the hafnia in 8 of 11 cells. The shift of such a cell is that of two separate faces with the oxide between them, and not of a bonded gate stack.", "check_against_measurements": "This method missed its check: for six elements, differences between mean shifts were 0.32 V off, where 0.25 was allowed and predicting no change gives 0.44. That supports a large change's direction, and not its size. The other quantities are unchecked. No measured shift was compared for Tc. No measured shift was compared for Zr.", "limits": "There is no silicon channel, gate metal or fixed charge, and the layer was put at the interface by hand. The potentials have no explicit long-range electrostatics. PET-MAD's energies favour large dipoles more than r²SCAN's do, so it probably exaggerates differences between layers. The slab's free faces can set its gap. The melt's height is fixed by an assumed volume for each oxide, which the added thickness mostly repeats.", "note": "This is one small glass. Its step scatters from glass to glass by 0.6 to 1.2 V, depending on the layer, so only the mean of many is a prediction. A state's shares are as the DFT code divides it among the atoms, and another division would give other shares.", "zero_of_the_shifts": "The blank only adds HfO₂ to HfO₂, which should shift nothing, yet its vacuum step lies 0.26 ± 0.05 V from that of the stack with no layer, for an unknown cause. So the zero of these shifts is unsure by about that much, and those from the blank were mostly more negative than the measured ones. This layer's mean shift is negative from the blank and positive from the stack with no layer, so the calculation doesn't show which way it moves a threshold.", "r2SCAN": {"vacuum_step_hafnia_less_silica_eV": -1.318, "slab_gap_eV": 0.987, "highest_filled_state_shares": {"O": 0.95, "Si": 0.0, "Hf": 0.04, "Tc": 0.0, "Zr": 0.0}, "lowest_empty_state_shares": {"O": 0.49, "Si": 0.01, "Hf": 0.01, "Tc": 0.49, "Zr": 0.01}, "threshold_shift_V": -0.459, "largest_force_left_eV_per_angstrom": 0.061, "dopants": {"Tc": {"effective_coordination_number": 3.95, "oxygen_bond_angstrom": 1.726, "share_of_its_oxygens_on_Si": 0.04, "share_of_its_oxygens_on_Hf": 0.54}, "Zr": {"effective_coordination_number": 4.8, "oxygen_bond_angstrom": 2.05, "share_of_its_oxygens_on_Si": 0.36, "share_of_its_oxygens_on_Hf": 0.45}}, "Si_O_Si_bridges": 44, "oxygens_on_one_Si": 8, "O_O_bonds": 0}, "structure_from_the_learned_potentials": {"cell_angstrom": [10.5, 10.5, 32.0], "elements": "O O Si O Si Si Si O O O O Si O O O O O O O Si O Si O Si O Si Si O O Si O Si O O O O O Si O O Si O Si Si O O Si O O O O Si Si O O O Si O Si O O O O O O O O Si O Si Si O O O O O Hf O O Hf Hf Hf O O Hf O O O O O Hf O O Hf Hf Hf Hf O O O O O Hf O Hf O O O Hf O O O O O O O Hf Hf Hf Hf Hf O Hf Hf O O O O O O Hf O O Hf O O O Hf O O Hf O O O Tc O O Tc O Zr O Tc O O Tc O O O Tc O O O O O O O O Tc O O O O O O O O Zr", "tags": "101011100100100101101010100100100100001110111010000001001110011101100010112121111111211222211212121111211221211222221111112121111111211112211111111111111111111111111111111111111", "positions_angstrom": [[3.367, 1.228, 10.021], [4.858, 1.587, 7.685], [4.933, 6.792, 9.551], [4.294, 5.002, 6.763], [9.936, 2.846, 12.183], [2.845, 0.199, 11.181], [5.227, 8.593, 11.74], [9.667, 4.363, 6.168], [8.791, 8.791, 8.311], [2.834, 0.973, 12.616], [9.619, 6.216, 7.831], [8.195, 3.984, 6.789], [4.076, 5.894, 10.579], [8.882, 0.385, 5.216], [7.023, 5.058, 6.432], [9.424, 0.334, 9.825], [2.601, 3.229, 5.952], [8.974, 8.813, 17.45], [5.224, 4.854, 12.672], [2.325, 1.642, 6.053], [0.99, 5.398, 14.819], [7.65, 1.052, 6.062], [5.765, 7.903, 10.368], [9.894, 7.629, 8.568], [6.532, 9.318, 12.382], [5.708, 5.776, 7.02], [1.197, 8.036, 6.292], [0.071, 6.159, 12.341], [0.794, 8.129, 7.889], [0.125, 5.529, 6.737], [6.991, 3.419, 10.639], [8.999, 10.402, 8.317], [2.305, 1.253, 7.656], [4.582, 7.416, 12.673], [0.942, 1.291, 5.31], [7.701, 0.554, 7.614], [5.988, 5.991, 8.608], [3.509, 1.893, 8.562], [9.308, 9.608, 12.098], [8.254, 7.328, 12.278], [4.098, 5.914, 12.22], [0.524, 9.231, 5.439], [8.054, 8.849, 12.806], [4.078, 1.438, 13.521], [0.637, 3.718, 12.815], [8.339, 3.732, 8.385], [1.091, 5.23, 13.216], [3.242, 3.494, 8.572], [4.696, 9.592, 7.128], [5.389, 7.23, 6.359], [7.774, 2.646, 6.01], [4.857, 0.524, 6.427], [4.173, 8.086, 7.036], [8.536, 5.502, 10.52], [3.883, 7.493, 8.53], [3.593, 0.827, 5.444], [8.355, 3.982, 9.984], [0.548, 2.987, 17.959], [9.375, 6.61, 11.354], [1.544, 5.079, 7.397], [6.196, 0.616, 5.529], [10.475, 1.345, 12.126], [5.354, 1.769, 12.59], [10.054, 7.508, 10.172], [0.556, 6.672, 5.671], [1.337, 10.107, 10.899], [2.62, 5.549, 12.754], [10.387, 0.167, 5.796], [2.803, 8.039, 6.176], [2.924, 4.26, 7.167], [10.268, 0.051, 11.199], [10.269, 0.291, 7.407], [4.96, 2.683, 23.547], [8.596, 0.892, 23.915], [6.042, 4.479, 24.96], [3.982, 1.156, 21.714], [1.768, 6.226, 25.937], [5.0, 6.243, 23.476], [0.879, 7.461, 19.906], [2.674, 3.162, 18.541], [4.644, 0.461, 16.69], [8.108, 9.957, 16.11], [1.678, 2.499, 20.221], [8.401, 7.984, 23.987], [9.453, 0.977, 25.714], [4.427, 3.194, 19.45], [3.9, 0.664, 18.745], [6.041, 0.979, 24.967], [8.239, 2.727, 26.061], [3.097, 7.977, 25.898], [6.93, 6.232, 24.342], [6.37, 6.869, 15.902], [6.258, 9.892, 16.852], [1.768, 9.723, 25.94], [3.973, 7.946, 24.081], [6.931, 2.728, 24.342], [10.048, 0.004, 22.678], [8.237, 6.221, 26.057], [7.411, 6.199, 22.373], [9.146, 6.241, 20.562], [8.24, 1.26, 18.684], [8.346, 8.664, 19.992], [9.454, 4.477, 25.702], [3.462, 4.024, 22.046], [9.472, 7.3, 18.748], [3.093, 0.975, 25.888], [0.016, 2.719, 24.998], [10.192, 3.087, 15.476], [6.931, 9.729, 24.345], [8.478, 4.439, 23.916], [2.636, 6.198, 24.16], [8.236, 9.723, 26.067], [0.015, 6.225, 25.001], [0.015, 9.723, 25.01], [6.04, 7.979, 24.968], [0.728, 4.472, 26.774], [3.999, 4.557, 24.083], [4.022, 0.872, 24.099], [5.183, 3.084, 21.381], [1.506, 3.057, 22.143], [0.672, 4.674, 16.666], [5.741, 4.591, 17.501], [9.453, 7.977, 25.71], [8.272, 4.489, 21.49], [3.095, 4.479, 25.886], [3.666, 2.857, 14.279], [9.424, 0.746, 20.91], [2.636, 9.732, 24.134], [6.148, 3.3, 14.823], [1.08, 1.164, 22.599], [6.727, 2.972, 18.756], [7.623, 9.695, 22.264], [0.727, 0.977, 26.784], [10.02, 2.3, 19.587], [8.019, 1.395, 15.288], [4.72, 7.261, 18.026], [3.201, 6.013, 20.087], [1.766, 2.724, 25.935], [0.726, 7.972, 26.782], [4.102, 5.035, 15.632], [8.585, 7.796, 21.844], [2.596, 10.142, 16.723], [7.11, 2.921, 22.332], [2.49, 2.798, 24.048], [2.009, 6.716, 21.022], [2.325, 4.879, 17.709], [1.209, 5.446, 21.862], [4.114, 0.008, 20.352], [2.844, 7.75, 22.136], [6.487, 3.358, 12.539], [5.694, 2.149, 17.033], [0.943, 9.821, 17.175], [10.412, 10.412, 15.921], [0.611, 0.176, 18.625], [4.628, 3.472, 15.745], [2.725, 9.599, 20.488], [4.001, 9.574, 11.334], [3.327, 2.431, 16.734], [6.033, 6.369, 17.462], [8.556, 3.626, 19.556], [10.343, 8.636, 22.201], [4.469, 0.452, 14.74], [5.021, 9.703, 23.45], [6.434, 4.335, 20.4], [9.921, 5.816, 17.549], [8.038, 3.439, 17.028], [8.521, 2.92, 13.031], [8.467, 3.156, 15.384], [8.175, 4.7, 14.73], [0.935, 8.134, 17.424], [8.133, 9.023, 14.412], [7.412, 6.678, 18.455], [6.143, 1.513, 20.193], [10.083, 3.373, 21.502], [5.459, 9.438, 20.36], [9.639, 3.23, 10.629], [7.65, 0.032, 20.231]]}, "structure_after_r2SCAN": {"cell_angstrom": [10.5, 10.5, 32.0], "elements": "O O Si O Si Si Si O O O O Si O O O O O O O Si O Si O Si O Si Si O O Si O Si O O O O O Si O O Si O Si Si O O Si O O O O Si Si O O O Si O Si O O O O O O O O Si O Si Si O O O O O Hf O O Hf Hf Hf O O Hf O O O O O Hf O O Hf Hf Hf Hf O O O O O Hf O Hf O O O Hf O O O O O O O Hf Hf Hf Hf Hf O Hf Hf O O O O O O Hf O O Hf O O O Hf O O Hf O O O Tc O O Tc O Zr O Tc O O Tc O O O Tc O O O O O O O O Tc O O O O O O O O Zr", "tags": "101011100100100101101010100100100100001110111010000001001110011101100010112121111111211222211212121111211221211222221111112121111111211112211111111111111111111111111111111111111", "positions_angstrom": [[3.359, 1.224, 10.012], [4.858, 1.587, 7.685], [4.938, 6.798, 9.54], [4.294, 5.002, 6.763], [9.99, 2.846, 12.133], [2.834, 0.166, 11.127], [5.233, 8.607, 11.71], [9.667, 4.363, 6.168], [8.791, 8.791, 8.311], [2.832, 0.942, 12.56], [9.619, 6.216, 7.831], [8.195, 3.984, 6.789], [4.073, 5.919, 10.574], [8.882, 0.385, 5.216], [7.023, 5.058, 6.432], [9.415, 0.346, 9.822], [2.601, 3.229, 5.952], [8.983, 9.104, 17.429], [5.224, 4.922, 12.675], [2.325, 1.642, 6.053], [0.952, 5.514, 14.767], [7.65, 1.052, 6.062], [5.785, 7.9, 10.358], [9.894, 7.629, 8.568], [6.524, 9.35, 12.357], [5.708, 5.776, 7.02], [1.197, 8.036, 6.292], [0.061, 6.173, 12.306], [0.794, 8.129, 7.889], [0.125, 5.529, 6.737], [7.004, 3.461, 10.644], [8.999, 10.402, 8.317], [2.305, 1.253, 7.656], [4.569, 7.46, 12.661], [0.942, 1.291, 5.31], [7.701, 0.554, 7.614], [5.988, 5.991, 8.608], [3.509, 1.893, 8.562], [9.3, 9.666, 12.108], [8.263, 7.371, 12.279], [4.09, 5.96, 12.206], [0.524, 9.231, 5.439], [8.045, 8.892, 12.792], [4.039, 1.521, 13.425], [0.653, 3.742, 12.806], [8.339, 3.732, 8.385], [1.086, 5.268, 13.181], [3.242, 3.494, 8.572], [4.696, 9.592, 7.128], [5.389, 7.23, 6.359], [7.774, 2.646, 6.01], [4.857, 0.524, 6.427], [4.173, 8.086, 7.036], [8.519, 5.526, 10.528], [3.883, 7.493, 8.53], [3.593, 0.827, 5.444], [8.371, 4.007, 9.972], [0.335, 3.241, 17.861], [9.365, 6.639, 11.341], [1.544, 5.079, 7.397], [6.196, 0.616, 5.529], [10.572, 1.364, 12.049], [5.338, 1.945, 12.59], [10.052, 7.532, 10.171], [0.556, 6.672, 5.671], [1.334, 10.056, 10.863], [2.618, 5.585, 12.742], [10.387, 0.167, 5.796], [2.803, 8.039, 6.176], [2.924, 4.26, 7.167], [10.281, 0.053, 11.172], [10.269, 0.291, 7.407], [4.733, 2.892, 23.442], [8.36, 1.109, 23.805], [5.804, 4.689, 24.85], [3.748, 1.361, 21.612], [1.53, 6.435, 25.827], [4.768, 6.453, 23.368], [0.705, 7.676, 19.77], [2.442, 3.436, 18.525], [4.564, 0.512, 16.669], [8.061, 10.098, 16.045], [1.426, 2.728, 20.138], [8.154, 8.192, 23.875], [9.215, 1.187, 25.604], [4.218, 3.358, 19.342], [3.739, 0.777, 18.639], [5.803, 1.189, 24.857], [8.001, 2.936, 25.951], [2.859, 8.187, 25.788], [6.692, 6.441, 24.232], [6.186, 6.905, 15.694], [6.199, 9.999, 16.791], [1.53, 9.933, 25.83], [3.74, 8.156, 23.985], [6.693, 2.938, 24.232], [9.816, 0.218, 22.571], [7.999, 6.431, 25.947], [7.176, 6.401, 22.26], [8.944, 6.455, 20.463], [8.026, 1.477, 18.568], [8.081, 8.849, 19.868], [9.216, 4.687, 25.592], [3.22, 4.21, 21.936], [9.313, 7.512, 18.705], [2.855, 1.185, 25.778], [-0.222, 2.929, 24.888], [10.009, 3.357, 15.384], [6.693, 9.939, 24.235], [8.246, 4.647, 23.803], [2.4, 6.408, 24.053], [7.998, 9.933, 25.957], [-0.223, 6.434, 24.891], [-0.223, 9.933, 24.9], [5.802, 8.189, 24.858], [0.49, 4.682, 26.664], [3.767, 4.768, 23.986], [3.784, 1.085, 24.005], [4.954, 3.279, 21.286], [1.261, 3.271, 22.069], [0.49, 4.933, 16.624], [5.555, 4.793, 17.465], [9.215, 8.187, 25.6], [8.039, 4.696, 21.387], [2.857, 4.689, 25.776], [3.437, 2.936, 14.126], [9.21, 0.945, 20.784], [2.398, 9.941, 24.03], [5.875, 3.333, 14.827], [0.856, 1.367, 22.482], [6.51, 3.166, 18.666], [7.413, 9.92, 22.146], [0.489, 1.187, 26.674], [9.791, 2.515, 19.489], [7.901, 1.539, 15.206], [4.554, 7.479, 17.796], [3.016, 6.188, 20.006], [1.529, 2.934, 25.825], [0.488, 8.181, 26.672], [3.908, 5.107, 15.531], [8.335, 8.011, 21.738], [2.451, 10.406, 16.533], [6.882, 3.124, 22.222], [2.262, 2.994, 23.948], [1.814, 6.914, 20.909], [2.112, 5.152, 17.695], [0.989, 5.653, 21.735], [3.908, 0.188, 20.274], [2.628, 7.96, 22.023], [6.564, 3.501, 12.542], [5.45, 2.264, 16.973], [0.817, 10.036, 17.018], [10.275, 10.6, 15.744], [0.496, 0.419, 18.454], [4.328, 3.504, 15.604], [2.514, 9.799, 20.421], [4.007, 9.569, 11.281], [3.082, 2.683, 16.697], [5.865, 6.545, 17.297], [8.336, 3.848, 19.427], [10.096, 8.852, 22.074], [4.426, 0.657, 14.727], [4.789, 9.916, 23.338], [6.212, 4.522, 20.297], [9.711, 6.104, 17.408], [7.809, 3.665, 16.843], [8.574, 2.839, 12.959], [8.305, 3.272, 15.248], [7.792, 4.648, 14.323], [0.912, 8.359, 17.257], [8.101, 9.082, 14.398], [7.251, 6.916, 18.25], [5.916, 1.687, 20.1], [9.837, 3.576, 21.409], [5.236, 9.612, 20.33], [9.675, 3.275, 10.597], [7.435, 0.227, 20.127]]}, "run_times": ["melt and quench of 2 cells with the learned potential PET-MAD, 64 runs (177 atoms): 2,389 to 5,946 s each on 4 vCPUs (AMD EPYC, Intel Xeon).", "r²SCAN relaxation, 128 runs (177 atoms): 175 to 1,146 s each on 16 vCPUs (AMD EPYC, Intel Xeon).", "HSE06 single point, 2 runs (177 atoms): 829 to 1,433 s each on 16 vCPUs (AMD EPYC, Intel Xeon)."]}